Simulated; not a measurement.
{"formula": "MgO", "crystal": "MgO", "space_group": "Fm-3m", "property": "how much a point defect lowers the lattice thermal conductivity", "of": {"defect": "H between the atoms", "charge": 1, "unpaired_electrons": 0, "masses_amu": {"H": 1.0}, "1e20_per_cm3_as_percent_of_the_atoms": 0.092}, "series": ["Defects between the atoms in MgO, at a charge of +1, as scatterers of heat", "H between the atoms in MgO, at each charge, as a scatterer of heat", "H between the atoms in different crystals, at a charge of +1, as a scatterer of heat"], "method": {"programs": "VASP 6.6.1 for the forces, phono3py 4.13 for three-phonon scattering and the Boltzmann equation, FourPhonon 1.3 for four-phonon scattering, and our own scripts for the sum over the three lowest branches, isotope scattering (by Tamura's formula), relaxations, force constants and T-matrix", "steps": ["The defect's spin and starting structure were taken from a separate search of ours in VASP, among several structures. By that search's energies in r²SCAN, set against HSE06's band edges, this is its stable charge for Fermi levels from 0 to 4.82 eV above the valence-band top, in a gap of 6.54 eV.", "It was relaxed in r²SCAN in supercells of 64 and 216 sites, and from r²SCAN's structure in HSE06 and in PBEsol in 64, each at that method's own lattice constants, in a uniform background charge. Since one k-point can distort a defect in the small supercell, r²SCAN relaxed it there with 4 symmetric ones, and the force that one alone then leaves was taken out of the other two methods' relaxations. Its distances and stretching constants are given for the large supercell in r²SCAN, and for the small one in the other two.", "In each of those, force constants were calculated for the guest and its first neighbours, and for any far-moved or spin-bearing atoms and their neighbours, by moves of ±0.02 Å, with symmetry used for equivalent atoms. In r²SCAN's small supercell that was done for the nearest 18 atoms, out to about the second neighbours, and every method takes the outer ones' part from there. HSE06 and PBEsol take the change from the small supercell to the large one from r²SCAN. Further out, to about 8 Å, the change in the force constants comes from the defect's strain and the pure crystal's third-order constants.", "Each phonon's rate of scattering is the T-matrix's, which holds to all orders for one defect in an endless crystal (after Mingo and others, 2010). It's averaged over the defect's orientations, multiplied by the concentration, and added to the phonon's other rates. A rate that is given for a frequency is a weighted mean over the phonons within about 12% of it, each scaled to it as the fourth power (or within about 20% and as the square, for the pure crystal's). So near a sharp resonance it can be far from the rate at that very frequency. Mass and bonds interfere, so their separate parts don't add up to the whole. A resonance here is a frequency at which one scattering channel's phase shift rises through an odd multiple of π/2, where that channel scatters as strongly as it can. It may be sharp or very broad, and is counted only if the shift goes on by at least 0.1π before it falls back. The shifts are found with the crystal's spectrum smoothed over about 0.2% of its highest frequency, so a resonance that needs a sharper feature of that spectrum, such as a flat band's edge, isn't counted. In 200 tests on coarser grids of frequencies and wavevectors, 96% gave the same result within 3%. In the others the lowest resonance moved by up to 60%, or was found on only one grid.", "The pure crystal was relaxed in each method, at 0 K and with no thermal expansion. HSE06's was relaxed in r²SCAN with the hybrid's change in the forces and stress added, as found in a supercell of 64 atoms.", "Its harmonic force constants come from moving each atom by ±0.02 Å, in r²SCAN in a supercell of 216 atoms. HSE06's and PBEsol's are those, plus the method's own difference from r²SCAN in 64 atoms. Each supercell has one k-point, away from Γ, and a cutoff of 420 eV. The dipoles' long-range part has VASP's Born charges in PBEsol, and the electronic permittivity in r²SCAN from our DFT code. It's multiplied by 1.01 in HSE06 and 0.92 in PBEsol, as fitted to their distant force constants.", "Its third- and fourth-order constants were fitted to the forces in small, randomly shaken supercells, in r²SCAN and in PBEsol. HSE06 has no fit of its own. It takes r²SCAN's, with the third order multiplied by 0.98, the ratio of the two methods' cubic forces in one shaken supercell.", "The conductivity is the lattice's alone, with three-phonon, four-phonon and natural isotope scattering, and is a mean over directions unless one is named. Relaxation times were summed over a mesh of 29,791 wavevectors, except in the three lowest branches, which our own script summed over 6,000 distinct ones that crowd towards Γ. There the three- and four-phonon rates are interpolated, with the three-phonon ones near Γ calculated on meshes two and four times as fine. For longer waves than were calculated, both are taken to fall as the square of the frequency. What the full solution of the Boltzmann equation adds to the relaxation times' result was taken from a mesh of 9,261 wavevectors, and the tunnelling between branches was added."], "known_error": "This method missed our pass mark against measurements at 300 K. For 11 impurities that give few free carriers, r²SCAN's added thermal resistivity is typically off by a factor of 1.6, either way, where the mark was 1.5. The worst three are off by 2.5 to 3, and the conductivity itself typically by 22%. Of 21 pairs of their samples that differ clearly, 15 are in the right order. A twelfth impurity gave no result. No oxide or interstitial is in that check. It's much worse for dopants that give free carriers. For five in Si, 3C-SiC and GaN, the measured added resistivity is typically four times r²SCAN's, and can be far more, probably because the carriers' own scattering is left out. So these values aren't those of a crystal with that many free carriers. The change in the force constants is cut off beyond the nearest atoms, in every method alike. Against r²SCAN's own forces for a frozen sound wave, on ten dopants, that put the bonds' part of the scattering off by about 10% in the middle of the acoustic band, and by a typical factor of 1.5 (2.7 at worst) at the lowest frequencies tested, either way. Against published calculations of 12 defects, r²SCAN's added resistivity is within 40% for nine. For three shallow dopants it's about two to four times smaller than theirs, which we haven't explained."}, "results": {"r²SCAN": {"mean_conductivity_at_300_K_without_free_carriers_W_per_m_K": {"pure": 50.4, "1e17 per cm³": 50.3, "1e18 per cm³": 50.2, "1e19 per cm³": 48.8, "1e20 per cm³": 39.6, "1e21 per cm³": 18.9}, "defects_per_cm3_that_lower_it_by": {"a tenth": 3.7e+19, "half": 5e+20}, "with_1e20_defects_per_cm3": {"fall_at_300_K_percent": 21, "added_thermal_resistivity_at_300_K_m_K_per_kW": 5.4, "conductivity_at_300_K_with_part_of_the_scattering_W_per_m_K": {"the change of the bonds alone, as if the guest had no mass": 39.7}, "other_conductivities_W_per_m_K": {"at 200 K": {"pure": 81.8, "with_defects": 56.6}, "at 400 K": {"pure": 36.0, "with_defects": 30.3}, "at 600 K": {"pure": 22.3, "with_defects": 20.0}, "with boundaries that limit free paths to 20 nm, at 300 K": {"pure": 19.7, "with_defects": 17.1}, "with boundaries that limit free paths to 100 nm, at 300 K": {"pure": 32.9, "with_defects": 26.4}, "with boundaries that limit free paths to 1000 nm, at 300 K": {"pure": 44.2, "with_defects": 34.3}}, "below_which_half_of_the_heat_is_carried_by_relaxation_times_at_300_K": {"frequency_THz": {"pure": 6.9}, "free_path_nm": {"pure": 33}}, "mean_scattering_rates_of_phonons_at_300_K_per_ns": {"2 THz": {"by_the_defects": 1.4, "by_their_bonds_alone": 1.4, "in_the_pure_crystal": 55}, "3 THz": {"by_the_defects": 8.7, "by_their_bonds_alone": 8.4, "in_the_pure_crystal": 140}, "4 THz": {"by_the_defects": 35, "by_their_bonds_alone": 32, "in_the_pure_crystal": 300}, "6 THz": {"by_the_defects": 120, "by_their_bonds_alone": 120, "in_the_pure_crystal": 330}, "8 THz": {"by_the_defects": 88, "by_their_bonds_alone": 89, "in_the_pure_crystal": 370}, "12 THz": {"by_the_defects": 120, "by_their_bonds_alone": 120, "in_the_pure_crystal": 540}}}, "lowest_resonance": {"frequency_THz": 6.5}, "the_guest's_neighbours": [{"to": "1 O", "distance_Å": 0.98, "stretching_constant_eV_per_Å2": 42.5}, {"to": "3 Mg", "distance_Å": 1.92, "stretching_constant_eV_per_Å2": 3.9}, {"to": "3 O", "distance_Å": 2.18, "stretching_constant_eV_per_Å2": -0.8}], "principal_stiffnesses_against_moving_that_atom_alone_eV_per_Å2": {"H": [4.3, 4.3, 41.6]}}, "HSE06": {"mean_conductivity_at_300_K_without_free_carriers_W_per_m_K": {"pure": 51.2, "1e17 per cm³": 51.2, "1e18 per cm³": 51.1, "1e19 per cm³": 49.7, "1e20 per cm³": 40.4, "1e21 per cm³": 19.3}, "defects_per_cm3_that_lower_it_by": {"a tenth": 3.7e+19, "half": 5e+20}, "with_1e20_defects_per_cm3": {"fall_at_300_K_percent": 21, "added_thermal_resistivity_at_300_K_m_K_per_kW": 5.3, "conductivity_at_300_K_with_part_of_the_scattering_W_per_m_K": {"the change of the bonds alone, as if the guest had no mass": 40.5}, "other_conductivities_W_per_m_K": {"at 200 K": {"pure": 83.3, "with_defects": 57.8}, "at 400 K": {"pure": 36.7, "with_defects": 30.9}, "at 600 K": {"pure": 22.6, "with_defects": 20.3}, "with boundaries that limit free paths to 20 nm, at 300 K": {"pure": 19.8, "with_defects": 17.2}, "with boundaries that limit free paths to 100 nm, at 300 K": {"pure": 33.2, "with_defects": 26.6}, "with boundaries that limit free paths to 1000 nm, at 300 K": {"pure": 44.8, "with_defects": 34.8}}, "below_which_half_of_the_heat_is_carried_by_relaxation_times_at_300_K": {"frequency_THz": {"pure": 6.8}, "free_path_nm": {"pure": 34}}, "mean_scattering_rates_of_phonons_at_300_K_per_ns": {"2 THz": {"by_the_defects": 1.5, "by_their_bonds_alone": 1.5, "in_the_pure_crystal": 53}, "3 THz": {"by_the_defects": 9.2, "by_their_bonds_alone": 8.9, "in_the_pure_crystal": 130}, "4 THz": {"by_the_defects": 35, "by_their_bonds_alone": 33, "in_the_pure_crystal": 290}, "6 THz": {"by_the_defects": 120, "by_their_bonds_alone": 110, "in_the_pure_crystal": 330}, "8 THz": {"by_the_defects": 90, "by_their_bonds_alone": 91, "in_the_pure_crystal": 370}, "12 THz": {"by_the_defects": 120, "by_their_bonds_alone": 120, "in_the_pure_crystal": 540}}}, "lowest_resonance": {"frequency_THz": 7.8}, "the_guest's_neighbours": [{"to": "1 O", "distance_Å": 0.97, "stretching_constant_eV_per_Å2": 45.2}, {"to": "3 Mg", "distance_Å": 1.92, "stretching_constant_eV_per_Å2": 3.9}, {"to": "3 O", "distance_Å": 2.18, "stretching_constant_eV_per_Å2": -0.9}], "principal_stiffnesses_against_moving_that_atom_alone_eV_per_Å2": {"H": [4.4, 4.4, 44.3]}}, "PBEsol": {"mean_conductivity_at_300_K_without_free_carriers_W_per_m_K": {"pure": 50.5, "1e17 per cm³": 50.5, "1e18 per cm³": 50.4, "1e19 per cm³": 48.8, "1e20 per cm³": 39.1, "1e21 per cm³": 18.1}, "defects_per_cm3_that_lower_it_by": {"a tenth": 3.4e+19, "half": 4.5e+20}, "with_1e20_defects_per_cm3": {"fall_at_300_K_percent": 23, "added_thermal_resistivity_at_300_K_m_K_per_kW": 5.8, "conductivity_at_300_K_with_part_of_the_scattering_W_per_m_K": {"the change of the bonds alone, as if the guest had no mass": 39.2}, "other_conductivities_W_per_m_K": {"at 200 K": {"pure": 81.1, "with_defects": 54.9}, "at 400 K": {"pure": 36.2, "with_defects": 30.0}, "at 600 K": {"pure": 22.3, "with_defects": 19.8}, "with boundaries that limit free paths to 20 nm, at 300 K": {"pure": 20.0, "with_defects": 17.2}, "with boundaries that limit free paths to 100 nm, at 300 K": {"pure": 33.5, "with_defects": 26.5}, "with boundaries that limit free paths to 1000 nm, at 300 K": {"pure": 44.8, "with_defects": 34.2}}, "below_which_half_of_the_heat_is_carried_by_relaxation_times_at_300_K": {"frequency_THz": {"pure": 6.9}, "free_path_nm": {"pure": 30}}, "mean_scattering_rates_of_phonons_at_300_K_per_ns": {"2 THz": {"by_the_defects": 1.6, "by_their_bonds_alone": 1.6, "in_the_pure_crystal": 55}, "3 THz": {"by_the_defects": 10, "by_their_bonds_alone": 9.8, "in_the_pure_crystal": 150}, "4 THz": {"by_the_defects": 41, "by_their_bonds_alone": 38, "in_the_pure_crystal": 290}, "6 THz": {"by_the_defects": 120, "by_their_bonds_alone": 120, "in_the_pure_crystal": 310}, "8 THz": {"by_the_defects": 83, "by_their_bonds_alone": 85, "in_the_pure_crystal": 350}, "12 THz": {"by_the_defects": 130, "by_their_bonds_alone": 130, "in_the_pure_crystal": 550}}}, "lowest_resonance": {"frequency_THz": 6.1}, "the_guest's_neighbours": [{"to": "1 O", "distance_Å": 1.0, "stretching_constant_eV_per_Å2": 37.0}, {"to": "3 Mg", "distance_Å": 1.93, "stretching_constant_eV_per_Å2": 3.9}, {"to": "3 O", "distance_Å": 2.16, "stretching_constant_eV_per_Å2": -1.0}], "principal_stiffnesses_against_moving_that_atom_alone_eV_per_Å2": {"H": [4.4, 4.4, 35.9]}}}, "agreement": "At 300 K, 1e20 of these defects per cm³ lower the mean conductivity by 21% in r²SCAN, 21% in HSE06 and 23% in PBEsol. So the methods agree closely on the added resistivity, whose largest value is 1.10 times the smallest. The lowest resonance is at 6.5 THz in r²SCAN, 7.8 THz in HSE06 and 6.1 THz in PBEsol.", "structure": {"host": {"cell_in_Å": {"r²SCAN": {"a": 4.193}, "HSE06": {"a": 4.197}, "PBEsol": {"a": 4.208}}, "sites_in_r²SCAN": [["Mg", "4a", 0.0, 0.0, 0.0], ["O", "4b", 0.5, 0.5, 0.5]], "starting_structure": "a measured one from the Crystallography Open Database"}, "the_guest's_place_in_r²SCAN_as_fractions_of_the_cell": [0.635, 0.865, 0.865], "nearby_atoms_in_r²SCAN_in_Å_from_the_guest_with_x_along_a_and_y_in_the_plane_of_a_and_b": [["H", 0.0, 0.0, 0.0], ["O", -0.56, 0.56, 0.56], ["Mg", 1.71, 0.62, 0.62], ["Mg", -0.62, 0.62, -1.71], ["Mg", -0.62, -1.71, 0.62], ["O", 1.48, -1.49, 0.57], ["O", -0.57, -1.49, -1.49], ["O", 1.48, 0.57, -1.48], ["Mg", 1.52, -1.52, -1.52], ["Mg", -2.73, 0.55, 0.55], ["Mg", -0.55, 2.73, 0.55], ["Mg", -0.55, 0.55, 2.73], ["O", 1.54, 0.57, 2.66], ["O", -0.57, -1.54, 2.66], ["O", 1.54, 2.66, 0.57], ["O", -2.66, -1.54, 0.57], ["O", -2.66, 0.57, -1.54], ["O", -0.57, 2.66, -1.54]]}, "notes": {"on all the methods": ["These values are for this defect alone, spread at random, with no clusters or precipitates. The higher concentrations may be far more than the crystal can dissolve.", "A charged defect comes with free carriers or with other defects that balance its charge, and their own scattering is left out, as is any heat that carriers conduct. For a shallow dopant, the free carriers can scatter more than the dopant does.", "The charge's pull on the ions is included only within the supercell. In 16 tests in r²SCAN, carrying it on to 11 Å by Coulomb's law typically raised the added resistivity by about 10% (from −4 to +21%), so it's probably a little low here, unless other charges screen that pull. The rates at the lowest frequencies typically rose by half, and at most nearly threefold, while some others fell. In 56 more tests it moved the lowest resonance by over 10% in about a tenth, and at most by a factor of two.", "Spin–orbit coupling is left out.", "In r²SCAN, the added resistivity at 1e20 per cm³ changes by 0.77% without the finest mesh of wavevectors, by relaxation times, and by 1.2% if the second neighbours' own force constants come from the strain alone.", "The pure crystal's own force constants and scattering rates were calculated once beforehand, in 138 core-hours, which the runs below leave out.", "VASP prints its BRMIX warning once in a charged cell's first, rough run, since that starts from neutral atoms' density. That one is harmless."]}, "run_times": ["r²SCAN relaxation in VASP, 2 runs (65 to 217 atoms): 291 to 1,248 s each on 32 vCPUs (AMD EPYC).", "r²SCAN relaxation in VASP (65 atoms): 47 s on 16 vCPUs (AMD EPYC).", "r²SCAN force constants in VASP (65 atoms): 1,154 s on 16 vCPUs (AMD EPYC).", "the change in the force constants, and the supercell's stability, 4 runs: 1 to 2 s each on 4 vCPUs (AMD EPYC).", "r²SCAN force constants in VASP, 2 runs (217 atoms): 1,257 to 3,347 s each on 32 vCPUs (AMD EPYC, Intel Xeon).", "the T-matrix, and the Boltzmann equation in phono3py, 3 runs: 313 to 343 s each on 16 vCPUs (AMD EPYC).", "the scattering's phase shifts, for any resonances, 3 runs: 75 to 92 s each on 16 vCPUs (AMD EPYC).", "HSE06 relaxation in VASP (65 atoms): 204 s on 16 vCPUs (AMD EPYC).", "HSE06 force constants in VASP (65 atoms): 1,473 s on 16 vCPUs (Intel Xeon).", "PBEsol relaxation in VASP (65 atoms): 65 s on 16 vCPUs (Intel Xeon).", "PBEsol force constants in VASP (65 atoms): 643 s on 16 vCPUs (AMD EPYC)."]}